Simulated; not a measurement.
{"formula": "Na3ScCr2S6", "space_group": "C2/m", "property": "relaxed structure and formation energy", "method": {"name": "r²SCAN", "program": "dft", "known_error": "On compounds other than oxides and halides in our tests, it missed measured formation enthalpies by 0.06 eV per atom and volumes by 1.6% on average. Its competing phases and elements may have used any of our builds. Put on one zero, their energies agreed within 0.13 meV per atom in nine of ten, but about one magnetic run in fifty ended in another state."}, "notes": ["A learned potential took the relaxation's first steps, and DFT finished it. No distortion of lower symmetry was looked for, except any that an order of spins or orbitals brings, so the crystal may be unstable against one.", "The hull is built from a list of measured and predicted phases of these elements, in the same method. Most of those were relaxed by a learned potential and then loosely by DFT, which in a few left the potential's cell as it was.", "In our tests the cohesive energies of 22 transition metals missed by 0.4 eV per atom on average, and a compound carries its elements' errors in proportion.", "A label such as Na1 counts that element's sites, in the structure's order.", "Our list of phases has no other structure of this formula, so none was compared.", "Its gap is called direct or indirect in the zone of the magnetic cell, which is twice as large as the crystal's primitive cell and folds its bands.", "r²SCAN can choose the wrong magnetic order, or give one to a crystal that really has none."], "caution": "Some of these results are doubtful; see the notes after them.", "values": {"formation_energy_eV_per_atom": -1.503, "energy_above_hull_meV_per_atom": 16, "cohesive_energy_eV_per_atom": 4.17, "band_gap_eV": 2.01, "gap_is_direct": false, "least_direct_gap_eV": 2.05, "density_g_per_cm3": 3.06, "volume_Å3_per_atom": 18.58, "magnetic_order": "antiferromagnetic", "kind_of_order_is_decided_in_this_method": false, "net_moment_μB_per_formula_unit": 0.0, "dimensions_of_bonding": 3, "is_polar": false, "nearest_neighbours_Å": {"Cr–S": 2.45, "Sc–S": 2.57, "Na–S": 2.77}, "neighbours": {"Na1": "6 S (2 at 2.77 and 4 at 2.87 Å) [NaS₆ octahedron, angles 78 to 102°]", "Na2": "6 S (2 at 2.78, 2 at 2.85 and 2 at 2.87 Å) [NaS₆ octahedron, angles 78 to 103°]", "Sc": "6 S at 2.57 Å [ScS₆ octahedron, angles 85 to 95°]", "Cr": "6 S (4 at 2.45 and 2 at 2.46 Å) [CrS₆ octahedron, angles 85 to 93°]", "S1": "2 Cr at 2.46 Å, 1 Sc at 2.57 Å and 3 Na (1 at 2.77 and 2 at 2.85 Å)", "S2": "2 Cr at 2.45 Å, 1 Sc at 2.57 Å and 3 Na (1 at 2.78 and 2 at 2.87 Å)"}, "shortest_distances_of_other_pairs_Å": {"Na–Na": 3.57, "Sc–Cr": 3.62, "Cr–Cr": 3.62, "Na–Sc": 3.86, "Na–Cr": 3.88}, "lowest_mixture_of_other_formulas": [{"formula": "NaCrS2", "space_group": "R-3m", "share_of_atoms": 0.667, "formation_energy_eV_per_atom": -1.269, "structure_is_from": "the Materials Project"}, {"formula": "NaScS2", "space_group": "R-3m", "share_of_atoms": 0.333, "formation_energy_eV_per_atom": -2.018, "structure_is_from": "the Materials Project"}], "energy_above_that_mixture_meV_per_atom": 16}, "structure": {"cell": {"a": 6.28, "b": 10.877, "c": 6.856, "beta": 107.83}, "sites": [["Na", "2a", 0, 0, 0], ["Na", "4g", 0, 0.336, 0], ["Sc", "2d", 0, 0.5, 0.5], ["Cr", "4h", 0, 0.1669, 0.5], ["S", "4i", 0.2208, 0, 0.7073], ["S", "8j", 0.2434, 0.3258, 0.707]], "relaxed_in": "r²SCAN", "before_relaxation": {"source": "a calculated one from the Alexandria database", "space_group": "C2/m", "cell": {"a": 6.288, "b": 10.89, "c": 6.91, "beta": 107.72}, "sites": [["Na", "2a", 0, 0, 0], ["Na", "4g", 0, 0.336, 0], ["Sc", "2d", 0, 0.5, 0.5], ["Cr", "4h", 0, 0.167, 0.5], ["S", "4i", 0.2187, 0, 0.7052], ["S", "8j", 0.2435, 0.325, 0.7048]]}}, "notes_on_the_results": {"notes": ["Through its 6 S, each Na shares edges with 6 Na, 2 Sc and 4 Cr, and corners with 2 Sc and 4 Cr. Through its 6 S, Sc shares edges with 6 Na and 6 Cr, and corners with 6 Na. Through its 6 S, Cr shares edges with 6 Na, 3 Sc and 3 Cr, and corners with 6 Na.", "The formation energy is relative to bcc Na, hcp Sc (ferromagnetic in r²SCAN, unlike the real metal; the moments lower that metal by about 40 meV per Sc atom), antiferromagnetic bcc Cr and orthorhombic S₈.", "The magnetic order is undecided, since the lowest states are too close to rank with confidence.", "The gap depends on the order: in r²SCAN and on the same k-points, another state, with a net moment of 6.0 μB per formula unit, has a gap that is 0.12 eV narrower.", "Without a U, the gap in r²SCAN of a compound with moments on an open d shell can be several times too narrow."]}, "run_times": {"relaxation_and_ground_state": ["The learned potential PET-OMat, first guess at the structure, which DFT may not use (12 atoms): 8 s on 4 vCPUs (AMD EPYC).", "r²SCAN single point, 7 runs (12 atoms): from 5 s (45 k-points, light settings) to 20 s (45 k-points, spin-polarised, light settings) on 4 vCPUs (Intel Xeon), summing to 73 s.", "r²SCAN single point, 14 runs (spin-polarised): from 9 s (24 atoms, 32 k-points, light settings) to 35 s (24 atoms, 30 k-points, light settings) on 16 vCPUs, summing to 3.5 min.", "r²SCAN relaxation (12 atoms, 45 k-points, spin-polarised, 6 steps): 13 s on 16 vCPUs (Intel Xeon).", "r²SCAN single point with band energies, 3 runs (24 atoms, 96 k-points, spin-polarised): from 26 s (bands at 17 k-points) to 41 s (bands at 66 k-points) on 16 vCPUs (Intel Xeon), summing to 1.7 min.", "Together these used 91 vCPU-minutes."]}}